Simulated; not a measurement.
{"formula": "Eu5(PO4)3Cl", "space_group": "P6_3/m", "property": "magnetic ground state among collinear orders", "method": {"name": "r²SCAN", "program": "dft", "known_error": "On compounds whose moments are Eu's in our tests, it told rightly whether a magnet has a net moment or is an antiferromagnet in 40 of 65, gave a net moment to 25 of the 51 antiferromagnets, and gave moments to all 6 that have no magnetic order. Its competing phases and elements may have used any of our builds. Put on one zero, their energies agreed within 0.13 meV per atom in nine of ten, but about one magnetic run in fifty ended in another state."}, "notes": ["The moments are spins alone, and a site's is that within a sphere whose radius is about 0.4 of its atom's shortest bond.", "A label such as Eu1 counts that element's sites, in the structure's order.", "r²SCAN can make the volume of a compound of divalent Eu 5% too small.", "r²SCAN puts europium's filled 4f states too high, so the real gap may be much wider than r²SCAN's."], "caution": "Some of these results are doubtful; see the notes after them.", "values": {"magnetic_order": "ferromagnetic", "kind_of_order_is_decided_in_this_method": true, "net_moment_μB_per_formula_unit": 35.0, "magnetisation_T": 1.35, "site_moments_μB": {"Eu1": 6.79, "Eu2": 6.74}, "list_of_orders": [{"order": "parallel spins", "energy_meV_per_magnetic_atom": 0}, {"order": "spins opposed in none of the Eu1–Eu1 pairs at 3.55 Å, 1/6 of the Eu1–Eu2 pairs at 4.11 Å, 1/6 at 4.22 Å and 1/3 of the Eu2–Eu2 pairs at 6.11 Å", "energy_meV_per_magnetic_atom": 1.1}, {"order": "spins opposed in none of the Eu1–Eu1 pairs at 3.55 Å, half of the Eu1–Eu2 pairs at 4.11 Å, half at 4.22 Å and none of the Eu2–Eu2 pairs at 6.11 Å", "energy_meV_per_magnetic_atom": 1.4}, {"order": "spins opposed in none of the Eu1–Eu1 pairs at 3.55 Å, none of the Eu1–Eu2 pairs at 4.11 Å, all at 4.22 Å and all of the Eu2–Eu2 pairs at 6.11 Å", "energy_meV_per_magnetic_atom": 1.9}]}, "structure": {"cell": {"a": 9.867, "c": 7.157}, "sites": [["Eu", "4f", "1/3", "2/3", 0.0021], ["Eu", "6h", 0.0085, 0.2548, 0.25], ["P", "6h", 0.4079, 0.3721, 0.25], ["O", "6h", 0.1436, 0.6646, 0.25], ["O", "6h", 0.5303, 0.1194, 0.25], ["O", "12i", 0.0921, 0.3586, 0.5754], ["Cl", "2b", 0, 0, 0]], "relaxed_in": "r²SCAN", "starting_structure": "a calculated one from the Materials Project"}, "ground_state": {"method": "r²SCAN", "program": "dft", "energy_above_hull_meV_per_atom": 0}, "notes_on_the_results": {"notes": ["By their coarse meshes of k-points, the list's energies can be several meV off.", "The pairs that Cl bridges at over 140° are Eu–Cl–Eu at 6.11 Å (180°).", "This is the lowest state found from 64 collinear starts. The list's distances and energies, per Eu, are from rougher runs with fewer k-points, on the structure relaxed from parallel spins. With the full k-points, and relaxed only where that promised a gain, the best other state lies 1.1 meV per Eu higher. The list leaves out further states, from +1.6 up."]}}